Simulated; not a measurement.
{"formula": "La12Ir6In", "space_group": "Im-3", "property": "electric field gradients and quadrupole couplings", "method": {"name": "r²SCAN", "program": "dft", "known_error": "These runs use's own PAW data, which differ from the ground state's."}, "notes": ["The gradients are for atoms at rest. Vzz is the tensor's principal value of largest size. A coupling is the size of eQVzz/h, for the isotope's tabulated quadrupole moment Q (Stone, IAEA, INDC(NDS)-0833, 2021).", "Spin–orbit coupling is left out, which can move the gradients at and beside Ir and In. In our tests it moved some heavy elements' by next to nothing, and Bi's in Bi₂Se₃ by over half."], "caution": "Some of these results are doubtful; see the notes after them.", "values": {"sites": {"La": {"Vzz_1e21_V_per_m2": -8.41, "asymmetry": 0.88, "isotope": "139La", "quadrupole_coupling_size_MHz": 41.9, "highest_NQR_line_MHz": 8.22}, "Ir": {"Vzz_1e21_V_per_m2": 28.6, "asymmetry": 0.26, "Vzz_axis": "along ⟨100⟩", "isotope": "191Ir", "quadrupole_coupling_size_MHz": 564, "highest_NQR_line_MHz": 285}, "In": {"Vzz_1e21_V_per_m2": 0.0}}}, "structure": {"cell": {"a": 10.447}, "sites": [["La", "24g", 0, 0.187, 0.3115], ["Ir", "12e", 0.131, 0, 0.5], ["In", "2a", 0, 0, 0]], "relaxed_in": "r²SCAN", "starting_structure": "a guess, made by putting other elements into a known structure and scaling its cell"}, "ground_state": {"method": "r²SCAN", "program": "dft", "energy_above_hull_meV_per_atom": 63, "magnetic_order": "none"}, "notes_on_the_results": {"notes": ["By Löwdin's projections in the DFT code, Ir's d orbitals hold 8.10 electrons, and dxy + dx²−y² − (dxz + dyz)/2 − dz² is −0.02, with z along the axis of Vzz. These counts move charge from anions to cations, so they compare only between sites with like neighbours, and to about 0.03 electron. A positive imbalance makes Vzz more positive, but uneven p orbitals, which aren't counted, often outweigh it.", "The gradient at Ir is less sure than the known error says.", "At La, a coarser mesh of k-points may change the gradient by up to a quarter, or by 0.04 × 10²¹ V/m² where it is small.", "Where the asymmetry is near 1, Vzz's sign and axis say little."]}, "run_times": {"this_property": ["r²SCAN single point with electric field gradients (19 atoms, 7×7×7 k-mesh): 94 s on 4 vCPUs (Intel Xeon).", "r²SCAN single point with electric field gradients on a coarser k-mesh as a check (19 atoms, 6×6×6 k-mesh): 2.0 min on 4 vCPUs (Intel Xeon).", "r²SCAN single point (19 atoms, 6×6×6 k-mesh): 33 s on 16 vCPUs (Intel Xeon).", "Together these used 23 vCPU-minutes."]}}